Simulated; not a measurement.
{"formula": "Ba3Bi2O", "space_group": "Pbam", "property": "effective masses", "method": {"name": "r²SCAN+rVV10 without spin–orbit coupling or phonons, as the bare bands' conductivity masses, averaged over each edge's carriers at 300 K", "program": "The DFT code and BoltzTraP2 26.3.1", "known_error": "Without spin–orbit coupling, masses in compounds of Tl, Pb, Bi, Po or At can be far off, and in our tests on two lead chalcogenides were about four times the measured ones or more."}, "notes": ["A carrier's mass is the harmonic mean over directions.", "The distance to the next band is the least at one k-point, among the states within 0.1 eV of the edge.", "Spin–orbit coupling on its heavy atoms can change the masses markedly.", "Coordinates of k are in the reciprocal axes of the conventional cell.", "The remaining notes are on the crystal's structure and ground state.", "The ground state's band edges weren't searched for again with spin–orbit coupling, so its gap with that may be too wide. The ground state's two gaps alone don't show whether spin–orbit coupling has inverted the bands.", "Without spin–orbit coupling, the gap in r²SCAN+rVV10 of a compound of Pb, Bi or Po can be far wider than the real one, as it is in PbTe and Bi₂Te₃.", "With spin–orbit coupling a gap in r²SCAN+rVV10 is usually too narrow, unless the bands are inverted, so it needn't be nearer the real one than the gap without."], "caution": "Some of these results are doubtful; see the notes after them.", "values": {"electron_mass_mₑ": 0.56, "electron_masses_by_direction_mₑ": {"along b": 0.28, "along a": 1.1, "along c": 1.1}, "electron_density_of_states_mass_mₑ": 1.7, "effective_density_of_conduction_states_at_300_K_per_cm3": 5.3e+19, "conduction_bottom_at": "near k = (0.28, 0.44, 0)", "distance_to_the_next_conduction_band_eV": 0.0, "hole_mass_mₑ": 0.64, "hole_masses_by_direction_mₑ": {"along c": 0.28, "along a": 1.2, "along b": 3.0}, "hole_density_of_states_mass_mₑ": 0.93, "effective_density_of_valence_states_at_300_K_per_cm3": 2.3e+19, "valence_top_at": "Γ", "distance_to_the_next_valence_band_eV": 0.0}, "structure": {"cell": {"a": 12.649, "b": 12.973, "c": 5.121}, "sites": [["Ba", "4g", 0.0325, 0.1702, 0], ["Ba", "4g", 0.1795, 0.5179, 0], ["Ba", "4h", 0.2445, 0.7357, 0.5], ["Bi", "4h", 0.0136, 0.3837, 0.5], ["Bi", "4h", 0.1162, 0.974, 0.5], ["O", "4g", 0.2291, 0.1892, 0]], "relaxed_in": "r²SCAN+rVV10", "starting_structure": "a guess, made by putting other elements into another crystal's structure, and relaxing or resizing it with learned potentials"}, "ground_state": {"method": "r²SCAN+rVV10", "program": "dft", "energy_above_hull_meV_per_atom": 28, "magnetic_order": "none"}, "notes_on_the_results": {"notes": ["Spin–orbit coupling may invert these bands, which would make these masses false."]}, "run_times": {"this_property": ["r²SCAN+rVV10 single point with band energies, 7 runs (24 atoms, 36 k-points): from 13 s (bands at 1 k-point) to 2.4 min (bands at 320 k-points) on 16 vCPUs (AMD EPYC), summing to 8.8 min.", "BoltzTraP2, band interpolation and Boltzmann transport (24 atoms, 10 bands, 597 irreducible k-points): 8 s on 4 vCPUs (Intel Xeon).", "Together these used 2.3 vCPU-hours."]}}